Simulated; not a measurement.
{"formula": "BaI2·2H2O", "space_group": "C2/c", "property": "effective masses", "method": {"name": "r²SCAN without spin–orbit coupling or phonons, as the bare bands' conductivity masses, averaged over each edge's carriers at 300 K", "program": "The DFT code and BoltzTraP2 26.3.1", "known_error": "In our tests against HSE06 with spin–orbit coupling, r²SCAN's mean masses were 8% off for the electrons of 12 semiconductors and 13% off for the holes of nine, which were mostly too light."}, "notes": ["A carrier's mass is the harmonic mean over directions.", "The distance to the next band is the least at one k-point, among the states within 0.1 eV of the edge.", "Spin–orbit coupling on its heavy atoms can change the masses markedly.", "Coordinates of k are in the reciprocal axes of the conventional cell.", "The remaining notes are on the crystal's structure and ground state.", "The gap in r²SCAN is typically 20 to 30% too narrow, by our tests.", "With spin–orbit coupling a gap in r²SCAN is usually too narrow, so it needn't be nearer the real one than the gap without."], "caution": "Some of these results are doubtful; see the notes after them.", "values": {"electron_mass_mₑ": 0.31, "electron_masses_by_direction_mₑ": {"at 4° from the normal to the bc plane": 0.34, "across that direction": 0.3}, "electron_density_of_states_mass_mₑ": 0.31, "effective_density_of_conduction_states_at_300_K_per_cm3": 4.3e+18, "conduction_bottom_at": "Γ", "distance_to_the_next_conduction_band_eV": 0.82, "hole_mass_mₑ": 1.2, "hole_masses_by_direction_mₑ": {"along c": 0.48, "along b": 2.6, "normal to the bc plane": 46}, "hole_density_of_states_mass_mₑ": 3.5, "effective_density_of_valence_states_at_300_K_per_cm3": 1.6e+20, "valence_top_at": "near k = (0.67, 0, 0)", "distance_to_the_next_valence_band_eV": 0.12}, "structure": {"cell": {"a": 11.163, "b": 7.622, "c": 8.667, "beta": 112.94}, "sites": [["Ba", "4e", 0, 0.0969, 0.25], ["O", "8f", 0.0061, 0.2178, 0.9424], ["H", "8f", 0.0684, 0.2913, 0.6219], ["H", "8f", 0.0811, 0.2908, 0.9543], ["I", "8f", 0.2107, 0.4804, 0.3494]], "relaxed_in": "r²SCAN", "starting_structure": "a calculated one from the Materials Project"}, "ground_state": {"method": "r²SCAN", "program": "dft", "energy_above_hull_meV_per_atom": 0, "magnetic_order": "none"}, "notes_on_the_results": {"notes": ["With spin–orbit coupling the valence top is at Γ, so the holes' masses may differ from these."]}, "run_times": {"this_property": ["r²SCAN single point with band energies, 6 runs (18 atoms, 30 k-points): from 8 s (bands at 46 k-points) to 21 s (bands at 277 k-points) on 16 vCPUs (AMD EPYC), summing to 92 s.", "r²SCAN single point with band energies (18 atoms, 30 k-points, bands at 1 k-point): 10 s on 4 vCPUs (AMD EPYC).", "BoltzTraP2, band interpolation and Boltzmann transport (18 atoms, 4 bands, 650 irreducible k-points): 18 s on 4 vCPUs (Intel Xeon).", "Together these used 26 vCPU-minutes."]}}